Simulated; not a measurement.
{"formula": "CsPbHgBr3", "space_group": "C2/m", "property": "electric field gradients and quadrupole couplings", "method": {"name": "r²SCAN+rVV10", "program": "dft", "known_error": "These runs use's own PAW data, which differ from the ground state's."}, "notes": ["The gradients are for atoms at rest. Vzz is the tensor's principal value of largest size. A coupling is the size of eQVzz/h, for the isotope's tabulated quadrupole moment Q (Stone, IAEA, INDC(NDS)-0833, 2021). A site's number counts its element's sites in the structure's order.", "Spin–orbit coupling is left out, which can move the gradients at and beside Pb and Hg. In our tests it moved some heavy elements' by next to nothing, and Bi's in Bi₂Se₃ by over half.", "We haven't compared a gradient at Pb and Hg with measurement, so the known error doesn't cover it.", "The remaining notes are on the crystal's structure and ground state.", "Without spin–orbit coupling, the gap in r²SCAN+rVV10 of a halide of Tl or Pb is typically about 10% too narrow.", "With spin–orbit coupling a gap in r²SCAN+rVV10 is usually too narrow, so it needn't be nearer the real one than the gap without."], "caution": "Some of these results are doubtful; see the notes after them.", "values": {"sites": {"Cs": {"Vzz_1e21_V_per_m2": 1.44, "asymmetry": 0.63, "isotope": "133Cs", "quadrupole_coupling_size_MHz": 0.12, "highest_NQR_line_MHz": 0.025}, "Pb": {"Vzz_1e21_V_per_m2": -13.9, "asymmetry": 0.04}, "Hg": {"Vzz_1e21_V_per_m2": 4.36, "asymmetry": 0.93, "Vzz_axis": "at 90° to its shortest bond (to Hg)", "isotope": "201Hg", "quadrupole_coupling_size_MHz": 40.8, "highest_NQR_line_MHz": 23.2}, "Br1": {"Vzz_1e21_V_per_m2": 18.5, "asymmetry": 0.1, "isotope": "79Br", "quadrupole_coupling_size_MHz": 138, "highest_NQR_line_MHz": 69.1}, "Br2": {"Vzz_1e21_V_per_m2": 18.3, "asymmetry": 0.29, "isotope": "79Br", "quadrupole_coupling_size_MHz": 136, "highest_NQR_line_MHz": 69.2}}}, "structure": {"cell": {"a": 9.002, "b": 8.047, "c": 12.092, "beta": 99.62}, "sites": [["Cs", "4i", 0.1766, 0, 0.8104], ["Pb", "4i", 0.3122, 0, 0.3924], ["Hg", "4g", 0, 0.2946, 0], ["Br", "4i", 0.2518, 0, 0.1545], ["Br", "8j", 0.0878, 0.2688, 0.3654]], "relaxed_in": "r²SCAN+rVV10", "starting_structure": "a calculated one from the Alexandria database"}, "ground_state": {"method": "r²SCAN+rVV10", "program": "dft", "energy_above_hull_meV_per_atom": 97, "magnetic_order": "none"}, "notes_on_the_results": {"notes": ["Where the asymmetry is near 1, Vzz's sign and axis say little."]}, "run_times": {"this_property": ["r²SCAN+rVV10 single point with electric field gradients (12 atoms, 96 k-points): 31 s on 4 vCPUs (Intel Xeon)."]}}